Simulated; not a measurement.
{"formula": "AgV2F11", "space_group": "I4/mcm", "property": "spin–orbit splittings at the band edges", "method": {"name": "r²SCAN with spin–orbit coupling", "program": "dft", "known_error": "In our tests on 11 semiconductors with no atom heavier than tellurium, r²SCAN's split-off energies were typically 5% under the measured ones (in Carrier and Wei, arXiv:cond-mat/0403409), while its gaps are usually too narrow, and its spin splittings have had only one test against measurement (Sakano et al., arXiv:1205.3005)."}, "notes": ["The bands, and so the gap, were made self-consistent with spin–orbit coupling, with no atom moved.", "The crystal has an inversion, which with time reversal keeps every level twofold, so no band's spins are split.", "Coordinates of k are in the reciprocal axes of the conventional cell.", "The remaining notes are on the crystal's structure and ground state.", "r²SCAN puts Cu's and Ag's filled d levels too high, so such a compound's gap is typically 1 to 2 eV too narrow, and can close."], "structure": {"cell": {"a": 8.797, "c": 10.154}, "sites": [["Ag", "4a", 0, 0, 0.25], ["V", "8h", 0.1587, 0.6587, 0], ["F", "4d", 0, 0.5, 0], ["F", "8h", 0.295, 0.795, 0], ["F", "32m", 0.0521, 0.2464, 0.3767]], "relaxed_in": "r²SCAN", "starting_structure": "a calculated one from the Alexandria database"}, "values": {"r²SCAN_gap_without_the_coupling_eV": 1.6, "r²SCAN_gap_with_the_coupling_eV": 1.46, "valence_top_at": "Γ", "conduction_bottom_at": "near k = (0.83, 0, 0)", "valence_spin_splitting_meV": 0, "valence_spin_splitting_coefficient_α_eV_Å": 0, "conduction_spin_splitting_meV": 0, "conduction_spin_splitting_coefficient_α_eV_Å": 0}, "ground_state": {"method": "r²SCAN", "program": "dft", "energy_above_hull_meV_per_atom": 28, "magnetic_order": "none"}, "notes_on_the_results": {"notes": ["Without the coupling, neither edge is a threefold level that lies clear of the other bands, so no split-off energy is given.", "The remaining notes are on the crystal's structure and ground state.", "The crystal's relaxation began in space group Ibam with 28 atoms in the primitive cell, and ended within 0.03 Å of the higher symmetry of space group I4/mcm."]}, "run_times": {"this_property": ["r²SCAN+SOC single point with band energies (28 atoms, 3×3×3 k-mesh, with a search for the band edges over many further k-points): 18 s on 16 vCPUs (AMD EPYC)."]}}